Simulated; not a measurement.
{"material": "amorphous SiO₂/largely crystalline HfO₂ with an oxide layer of 75% Ti and 25% Ho", "family": "dipole layers between amorphous silica and largely crystalline hafnia", "design": {"dopant": "Ho", "codopant": "Ti", "share": 75}, "added_cations_1e14_per_cm2": {"Ho": 1.81, "Ti": 5.44}, "method": "Learned potentials made this structure. NEP89 quenched the two films, and PET-MAD relaxed them, and then, with every mass set to 25 u, melted the middle of the stack at 5000 K, held it at 3200 K for 4.5 ps, cooled it to 1400 K in 9 ps and then to 100 K, and relaxed it. r²SCAN in our DFT code at 500 eV (PAW, Γ point, dipole correction) then relaxed it for up to 12 steps, towards 0.12 eV/Å. Atoms tagged 0 stayed where the potentials put them, and those tagged 2 moved as one body. The undoped stacks' and crystalline oxides' values were calculated beforehand in our DFT code, with the same PAW files. A threshold shift is the vacuum step of a blank, which is the same stack with a layer of HfO₂, less this stack's. The learned potential is poor for open 4f shells, so it melted Y in place of Ho, and only the DFT relaxation tells the two apart. There Ho is trivalent, with its 4f electrons held in the core, so their levels are left out of the gap.", "check_against_measurements": "This method missed its check: for six elements, differences between mean shifts were 0.32 V off, where 0.25 was allowed and predicting no change gives 0.44. That supports a large change's direction, and not its size. The other quantities are unchecked. No measured shift was compared for Ho. Measured with Ti alone, in other stacks: about +0.25 V for 1 nm of its oxide (Maeng et al., Applied Physics Letters 96, 082905, 2010).", "limits": "There is no silicon channel, gate metal or fixed charge, and the layer was put at the interface by hand. The potentials have no explicit long-range electrostatics. PET-MAD's energies favour large dipoles more than r²SCAN's do, so it probably exaggerates differences between layers. The slab's free faces can set its gap. The melt's height is fixed by an assumed volume for each oxide, which the added thickness mostly repeats.", "note": "This is one small glass. Its step scatters from glass to glass by 0.6 to 1.2 V, depending on the layer, so only the mean of many is a prediction. A state's shares are as our DFT code divides it among the atoms, and another division would give other shares.", "caution": "Some of these results are doubtful; see the notes after them.", "zero_of_the_shifts": "The blank only adds HfO₂ to HfO₂, which should shift nothing, yet its vacuum step lies 0.26 ± 0.05 V from that of the stack with no layer, for an unknown cause. So the zero of these shifts is unsure by about that much, and those from the blank were mostly more negative than the measured ones. This layer's mean shift is negative from the blank and positive from the stack with no layer, so the calculation doesn't show which way it moves a threshold.", "threshold_shift_of_all_cells_V": {"mean": -0.212, "standard_error": 0.063, "cells": 127, "mean_from_the_stack_with_no_layer": 0.057}, "r2SCAN": {"vacuum_step_hafnia_less_silica_eV": -1.13, "slab_gap_eV": 2.992, "highest_filled_state_shares": {"O": 0.95, "Si": 0.0, "Hf": 0.05, "Ti": 0.0, "Ho": 0.0}, "lowest_empty_state_shares": {"O": 0.19, "Si": 0.0, "Hf": 0.03, "Ti": 0.78, "Ho": 0.0}, "threshold_shift_V": -0.514, "largest_force_left_eV_per_angstrom": 0.099, "dopants": {"Ho": {"effective_coordination_number": 5.05, "oxygen_bond_angstrom": 2.216, "share_of_its_oxygens_on_Si": 0.4, "share_of_its_oxygens_on_Hf": 0.5}, "Ti": {"effective_coordination_number": 4.52, "oxygen_bond_angstrom": 1.882, "share_of_its_oxygens_on_Si": 0.14, "share_of_its_oxygens_on_Hf": 0.73}}, "Si_O_Si_bridges": 45, "oxygens_on_one_Si": 6, "O_O_bonds": 0}, "structure_from_the_learned_potentials": {"cell_angstrom": [10.5, 10.5, 29.0], "elements": "O Si Si O O Si Si O O Si O O Si O O O O O Si O O O O O O O O O Si O O Si O O O Si Si O O O Si O O O Si O O Si O O Si Si Si O Si O O O O Si O O Si Si Si O Si Si O O O O O O Hf O Hf Hf O O O O Hf Hf O Hf O O O O O O Hf Hf O O Hf Hf O O Hf O O Hf Hf O O O O Hf Hf O O Hf O O Hf O O O O O Hf O O Hf O Hf O Hf O O O O Hf O O O Hf O O O O Hf O O O O Ti Ti O O O Ti Ti O O Ti Ho O O Ti O O O O Ho", "tags": "01110100000101101000111101010101000000001111011110100011100101011101100111221122212122111222121122112212222111121121112212121211122222121122112111111111111111111111111", "positions_angstrom": [[0.079, 10.281, 7.742], [8.232, 3.266, 11.415], [6.795, 5.778, 10.614], [0.95, 3.427, 9.888], [1.404, 2.57, 7.538], [6.626, 3.362, 9.124], [5.028, 10.358, 7.106], [2.867, 2.865, 5.428], [10.083, 4.404, 7.762], [9.795, 4.608, 6.15], [2.537, 8.238, 8.51], [8.05, 3.091, 9.829], [1.362, 2.436, 5.916], [6.809, 9.397, 10.9], [4.983, 0.519, 11.333], [9.0, 10.304, 5.583], [7.386, 7.042, 9.836], [5.268, 10.115, 8.685], [1.043, 3.939, 8.338], [8.203, 4.44, 5.799], [0.671, 9.428, 9.956], [5.566, 6.247, 11.567], [1.332, 1.108, 11.349], [1.129, 6.984, 10.398], [4.459, 1.349, 6.802], [9.662, 7.21, 15.575], [0.972, 0.906, 5.526], [4.412, 8.404, 10.537], [0.024, 10.211, 6.104], [8.951, 7.817, 11.641], [4.045, 9.175, 6.573], [5.549, 2.026, 11.599], [6.815, 3.069, 7.582], [0.403, 8.743, 5.583], [2.076, 5.134, 7.943], [9.358, 0.05, 8.794], [3.682, 5.298, 8.165], [0.218, 3.483, 5.39], [10.279, 6.094, 5.7], [7.656, 1.917, 5.463], [4.165, 6.832, 10.951], [7.117, 9.054, 16.741], [6.173, 0.095, 14.944], [4.823, 2.913, 12.777], [0.621, 7.326, 6.323], [3.79, 5.772, 9.757], [7.176, 2.144, 12.106], [5.329, 9.74, 10.307], [8.718, 9.178, 9.278], [2.228, 7.192, 6.112], [0.668, 10.074, 11.482], [4.264, 2.882, 6.274], [7.805, 0.562, 6.328], [8.265, 0.832, 7.873], [0.274, 2.169, 10.693], [5.519, 2.63, 10.083], [6.304, 4.917, 9.347], [6.435, 10.212, 6.324], [4.238, 3.925, 7.531], [1.425, 7.293, 11.978], [4.31, 6.599, 7.411], [3.034, 6.813, 12.164], [3.308, 7.849, 7.121], [4.761, 3.716, 14.224], [1.066, 8.045, 9.162], [9.835, 1.232, 9.778], [7.058, 3.302, 6.011], [8.037, 8.379, 10.493], [7.594, 8.621, 13.806], [5.545, 3.432, 5.394], [0.199, 7.421, 7.908], [7.773, 4.864, 11.66], [9.916, 7.263, 20.013], [2.019, 5.685, 18.8], [4.235, 3.692, 22.085], [0.353, 3.695, 23.559], [5.771, 8.964, 19.49], [2.971, 10.49, 18.234], [5.65, 5.447, 21.602], [3.12, 5.442, 21.797], [2.795, 0.191, 23.607], [9.993, 9.999, 15.051], [6.898, 1.941, 23.185], [0.218, 5.5, 19.447], [8.372, 5.443, 21.797], [6.899, 8.941, 23.185], [3.858, 2.975, 15.336], [1.424, 10.235, 16.736], [1.651, 2.224, 17.692], [8.044, 7.191, 23.609], [5.604, 3.695, 23.557], [5.648, 1.945, 21.6], [10.48, 1.258, 16.112], [1.65, 8.94, 23.186], [6.708, 0.158, 18.979], [10.033, 3.673, 19.89], [1.649, 5.441, 23.187], [4.236, 7.193, 22.086], [9.809, 8.645, 17.671], [6.22, 3.951, 14.989], [1.649, 1.942, 23.185], [0.353, 0.195, 23.558], [4.539, 3.677, 19.953], [9.486, 3.692, 22.085], [9.485, 7.194, 22.085], [0.353, 7.197, 23.561], [0.398, 1.946, 21.601], [1.557, 0.308, 19.58], [9.604, 0.153, 20.04], [8.142, 7.3, 17.247], [6.04, 5.204, 19.466], [3.122, 8.941, 21.797], [4.326, 5.298, 14.29], [7.986, 3.412, 16.07], [8.045, 0.191, 23.608], [8.703, 1.801, 15.072], [6.203, 0.445, 16.957], [4.789, 5.321, 17.895], [2.794, 7.189, 23.61], [3.121, 1.944, 21.796], [6.984, 7.272, 18.982], [8.371, 8.943, 21.797], [5.694, 2.074, 19.459], [2.795, 3.691, 23.61], [2.061, 8.487, 18.641], [9.485, 0.193, 22.084], [4.34, 0.127, 20.0], [0.175, 1.806, 19.317], [9.896, 3.585, 16.733], [4.234, 0.193, 22.084], [5.603, 0.196, 23.558], [0.4, 5.447, 21.602], [8.371, 1.943, 21.795], [5.602, 7.196, 23.56], [3.384, 6.995, 18.243], [0.4, 8.946, 21.601], [0.545, 6.496, 13.023], [4.49, 7.184, 19.914], [6.9, 5.441, 23.186], [5.65, 8.945, 21.602], [4.597, 8.253, 14.155], [7.186, 5.152, 17.228], [8.045, 3.691, 23.609], [0.245, 9.086, 19.457], [4.5, 1.279, 17.724], [1.253, 2.336, 14.998], [6.702, 6.894, 15.614], [1.492, 8.916, 12.284], [2.212, 3.205, 16.158], [3.353, 7.058, 14.576], [9.568, 1.252, 17.823], [9.747, 2.891, 11.798], [1.617, 4.946, 15.912], [6.252, 8.708, 14.933], [10.308, 5.254, 16.029], [7.038, 3.554, 19.595], [9.737, 10.37, 12.126], [5.593, 5.535, 16.17], [8.938, 6.716, 13.477], [6.858, 2.25, 17.275], [1.86, 7.882, 15.228], [0.39, 8.764, 16.016], [8.964, 4.852, 14.782], [9.733, 5.928, 17.731], [4.523, 9.054, 17.887], [4.051, 6.836, 16.272], [8.293, 0.233, 13.582]]}, "structure_after_r2SCAN": {"cell_angstrom": [10.5, 10.5, 29.0], "elements": "O Si Si O O Si Si O O Si O O Si O O O O O Si O O O O O O O O O Si O O Si O O O Si Si O O O Si O O O Si O O Si O O Si Si Si O Si O O O O Si O O Si Si Si O Si Si O O O O O O Hf O Hf Hf O O O O Hf Hf O Hf O O O O O O Hf Hf O O Hf Hf O O Hf O O Hf Hf O O O O Hf Hf O O Hf O O Hf O O O O O Hf O O Hf O Hf O Hf O O O O Hf O O O Hf O O O O Hf O O O O Ti Ti O O O Ti Ti O O Ti Ho O O Ti O O O O Ho", "tags": "01110100000101101000111101010101000000001111011110100011100101011101100111221122212122111222121122112212222111121121112212121211122222121122112111111111111111111111111", "positions_angstrom": [[0.079, 10.281, 7.742], [8.266, 3.19, 11.401], [6.799, 5.705, 10.602], [0.98, 3.399, 9.883], [1.404, 2.57, 7.538], [6.653, 3.289, 9.122], [5.028, 10.358, 7.106], [2.867, 2.865, 5.428], [10.083, 4.404, 7.762], [9.795, 4.608, 6.15], [2.537, 8.238, 8.51], [8.092, 3.093, 9.808], [1.362, 2.436, 5.916], [6.835, 9.244, 10.844], [5.027, 0.357, 11.314], [9.0, 10.304, 5.583], [7.425, 6.919, 9.769], [5.268, 10.115, 8.685], [1.043, 3.939, 8.338], [8.203, 4.44, 5.799], [0.687, 9.39, 9.928], [5.59, 6.218, 11.553], [1.362, 1.043, 11.328], [1.165, 6.92, 10.341], [4.459, 1.349, 6.802], [9.726, 6.859, 15.301], [0.972, 0.906, 5.526], [4.404, 8.321, 10.492], [0.024, 10.211, 6.104], [9.054, 7.71, 11.514], [4.045, 9.175, 6.573], [5.612, 1.853, 11.485], [6.815, 3.069, 7.582], [0.403, 8.743, 5.583], [2.076, 5.134, 7.943], [9.358, 0.05, 8.794], [3.682, 5.298, 8.165], [0.218, 3.483, 5.39], [10.279, 6.094, 5.7], [7.656, 1.917, 5.463], [4.177, 6.766, 10.938], [7.229, 8.661, 16.511], [6.247, -0.263, 14.737], [4.82, 2.721, 12.597], [0.621, 7.326, 6.323], [3.789, 5.718, 9.755], [7.218, 2.025, 12.014], [5.358, 9.625, 10.264], [8.718, 9.151, 9.218], [2.228, 7.192, 6.112], [0.692, 10.009, 11.451], [4.264, 2.882, 6.274], [7.805, 0.562, 6.328], [8.265, 0.832, 7.873], [0.315, 2.131, 10.689], [5.579, 2.411, 9.963], [6.227, 4.805, 9.409], [6.435, 10.212, 6.324], [4.238, 3.925, 7.531], [1.4, 7.188, 11.931], [4.31, 6.599, 7.411], [3.025, 6.708, 12.135], [3.308, 7.849, 7.121], [4.817, 3.415, 14.067], [1.077, 8.014, 9.15], [9.849, 1.228, 9.764], [7.058, 3.302, 6.011], [8.09, 8.268, 10.405], [7.614, 8.29, 13.596], [5.545, 3.432, 5.394], [0.199, 7.421, 7.908], [7.778, 4.796, 11.662], [10.062, 6.812, 19.696], [2.135, 5.234, 18.485], [4.389, 3.238, 21.766], [0.507, 3.241, 23.24], [5.906, 8.545, 19.183], [3.164, 10.033, 17.969], [5.805, 4.993, 21.283], [3.275, 4.988, 21.478], [2.949, -0.263, 23.289], [9.986, 9.648, 14.812], [7.053, 1.487, 22.866], [0.331, 5.048, 19.121], [8.526, 4.988, 21.478], [7.054, 8.486, 22.867], [3.915, 2.65, 15.148], [1.484, 9.866, 16.451], [1.672, 1.882, 17.387], [8.198, 6.736, 23.29], [5.758, 3.241, 23.238], [5.802, 1.491, 21.281], [10.544, 0.911, 15.834], [1.804, 8.486, 22.868], [6.832, -0.24, 18.742], [10.154, 3.23, 19.579], [1.804, 4.987, 22.869], [4.39, 6.738, 21.768], [9.928, 8.247, 17.395], [6.289, 3.592, 14.807], [1.804, 1.487, 22.866], [0.508, -0.259, 23.24], [4.69, 3.247, 19.626], [9.641, 3.238, 21.766], [9.64, 6.74, 21.767], [0.507, 6.742, 23.242], [0.553, 1.492, 21.283], [1.696, -0.117, 19.246], [9.752, -0.304, 19.716], [8.273, 6.898, 16.968], [6.189, 4.867, 19.167], [3.276, 8.487, 21.478], [4.435, 4.998, 14.099], [8.097, 3.092, 15.873], [8.199, -0.263, 23.289], [8.705, 1.442, 14.884], [6.387, 0.096, 16.734], [4.905, 4.902, 17.598], [2.948, 6.735, 23.291], [3.275, 1.49, 21.477], [7.133, 6.861, 18.727], [8.525, 8.488, 21.478], [5.925, 1.752, 19.159], [2.95, 3.237, 23.292], [2.203, 8.059, 18.318], [9.639, -0.261, 21.765], [4.423, -0.405, 19.684], [0.302, 1.372, 19.011], [10.045, 3.228, 16.388], [4.389, -0.261, 21.766], [5.757, -0.258, 23.239], [0.555, 4.992, 21.284], [8.526, 1.489, 21.476], [5.757, 6.741, 23.242], [3.493, 6.551, 17.958], [0.554, 8.491, 21.282], [0.511, 6.288, 12.874], [4.633, 6.724, 19.605], [7.054, 4.987, 22.868], [5.804, 8.491, 21.284], [4.654, 7.975, 13.94], [7.31, 4.818, 16.991], [8.2, 3.237, 23.291], [0.406, 8.644, 19.164], [4.648, 0.851, 17.436], [1.336, 1.944, 14.682], [6.842, 6.519, 15.325], [1.46, 8.808, 12.258], [2.225, 2.857, 15.865], [3.438, 6.748, 14.349], [9.622, 0.897, 17.532], [9.786, 2.861, 11.783], [1.714, 4.62, 15.53], [6.296, 8.346, 14.749], [10.409, 4.931, 15.671], [7.217, 3.238, 19.368], [9.74, 10.312, 12.011], [5.693, 5.199, 15.909], [8.909, 6.44, 13.276], [6.963, 1.93, 17.115], [1.947, 7.528, 14.995], [0.462, 8.44, 15.753], [8.992, 4.511, 14.512], [9.868, 5.53, 17.408], [4.677, 8.607, 17.576], [4.193, 6.507, 16.025], [8.263, -0.103, 13.438]]}, "notes_on_the_results": {"known_limit": "Where our DFT code holds a lanthanide's 4f shell in the core, it uses pslibrary's PAW files with an added f projector. That projector was set by agreement with VASP, so a repeat in VASP isn't wholly independent. "}, "run_times": ["melt and quench of 2 cells with the learned potential PET-MAD, 64 runs (167 atoms): 1,998 to 6,622 s each on 4 vCPUs (AMD EPYC, Intel Xeon).", "r²SCAN relaxation in our DFT code, 128 runs (167 atoms): 124 to 1,223 s each on 16 vCPUs (AMD EPYC, Intel Xeon).", "HSE06 single point in our DFT code, 4 runs (167 atoms): 518 to 1,206 s each on 16 vCPUs (AMD EPYC, Intel Xeon)."]}